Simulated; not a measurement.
{"formula": "K3InP2", "space_group": "Ibam", "property": "band gap under pressure", "method": {"name": "r²SCAN+rVV10, from cells of slightly less and more volume with the shape and atoms relaxed, at 0 K", "program": "dft", "known_error": "In our tests of r²SCAN on nine mostly stiff crystals without moments, the gap's dE/d ln V was on average 1.0 eV from the measured one and its dE/dP 7 meV per GPa, though a soft crystal's error per GPa can be many times that."}, "notes": ["The remaining notes are on the crystal's structure and ground state.", "The gap in r²SCAN+rVV10 is typically 20 to 30% too narrow, by our tests."], "values": {"gap_slope_with_pressure_meV_per_GPa": 166, "gap_slope_with_log_volume_eV": -3.35, "least_direct_gap_slope_with_log_volume_eV": -3.35, "hydrostatic_bulk_modulus_GPa": 20.2}, "structure": {"cell": {"a": 7.57, "b": 14.45, "c": 6.755}, "sites": [["K", "4a", 0, 0, 0.25], ["K", "8j", 0.207, 0.3174, 0], ["In", "4b", 0.5, 0, 0.25], ["P", "8j", 0.1905, 0.5982, 0]], "relaxed_in": "r²SCAN+rVV10", "starting_structure": "a calculated one from the Materials Project"}, "ground_state": {"method": "r²SCAN+rVV10", "program": "dft", "energy_above_hull_meV_per_atom": 0, "band_gap_eV": 1.24, "magnetic_order": "none"}, "notes_on_the_results": {"notes": ["With 2% less and more volume (steps of 0.02 in ln V), and the shape and atoms relaxed, the pressure changes by +0.42 and −0.39 GPa, which is a bulk modulus of 20.2 GPa. Each 1% of volume changes a by 0.55%, b by 0.17% and c by 0.28%.", "The r²SCAN+rVV10 gap changes by +69 meV when squeezed and by −65 meV when stretched, so dE/d ln V is −3.35 eV and dE/dP is 165.8 meV per GPa.", "The gap stays direct, so the least direct gap has nearly the same slope."]}, "run_times": {"this_property": ["r²SCAN+rVV10 relaxation in a fixed cell, 8 runs (12 atoms, 120 k-points): from 9 s (1 step) to 17 s (4 steps) on 16 vCPUs, summing to 97 s.", "r²SCAN+rVV10 single point with band energies, 3 runs (12 atoms, 32 k-points, bands at 27 k-points): 12 to 18 s each on 4 vCPUs (AMD EPYC), summing to 47 s.", "Together these used 29 vCPU-minutes."]}}